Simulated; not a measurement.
{"formula": "Y6GaBi2", "space_group": "P-62m", "property": "relaxed structure and formation energy", "method": {"name": "r²SCAN+rVV10", "program": "our DFT code", "known_error": "On compounds with a large volume per atom in our tests, it missed measured formation enthalpies by 0.06 eV per atom and volumes by 1.7% on average. Its competing phases and elements may have used any of our builds. Put on one zero, their energies agreed within 0.13 meV per atom in nine of ten, but about one magnetic run in fifty ended in another state."}, "notes": ["A learned potential took the relaxation's first steps, and DFT finished it. No distortion of lower symmetry was looked for, except any that an order of spins or orbitals brings, so the crystal may be unstable against one.", "The values with spin–orbit coupling rest on a further run, with no atom moved and the spins started along c. All the others leave it out. In our tests on six compounds, our DFT code and VASP differed by 0.01 eV per atom on average in the coupling's effect on the formation energy.", "The hull is built from a list of measured and predicted phases of these elements, in the same method. Most of those were relaxed by a learned potential and then loosely by DFT, which in a few left the potential's cell as it was.", "In our tests the cohesive energies of 22 transition metals missed by 0.4 eV per atom on average, and a compound carries its elements' errors in proportion.", "Without spin–orbit coupling, which lowers free atoms of Tl, Pb, Bi and Po, the cohesive energy is too high.", "The states at the Fermi level are averaged over about 0.1 eV.", "A label such as Y1 counts that element's sites, in the structure's order.", "Our list of phases has no other structure of this formula, so none was compared.", "r²SCAN+rVV10 can give a metal moments that are too large, or that the real one lacks, and can choose the wrong order."], "structure": {"cell": {"a": 8.23, "c": 4.382}, "sites": [["Y", "3f", 0.4039, 0, 0], ["Y", "3g", 0.7596, 0, 0.5], ["Ga", "1a", 0, 0, 0], ["Bi", "2d", "1/3", "2/3", 0.5]], "relaxed_in": "r²SCAN+rVV10", "before_relaxation": {"source": "a calculated one, made by putting other elements into a structure from the Materials Project or the Crystallography Open Database and relaxing it with the learned potential PET-OMat", "space_group": "P-62m", "cell": {"a": 8.39, "c": 4.303}, "sites": [["Y", "3f", 0.4009, 0, 0], ["Y", "3g", 0.7574, 0, 0.5], ["Ga", "1a", 0, 0, 0], ["Bi", "2d", "1/3", "2/3", 0.5]]}}, "values": {"formation_energy_eV_per_atom": -0.741, "energy_above_hull_meV_per_atom": 0, "cohesive_energy_eV_per_atom": 4.54, "band_gap_eV": 0.0, "states_at_fermi_level_per_eV_per_atom": 0.72, "unenhanced_sommerfeld_coefficient_mJ_per_K2_per_mol_of_atoms": 1.7, "density_g_per_cm3": 6.6, "volume_Å3_per_atom": 28.56, "magnetic_order": "ferromagnetic", "kind_of_order_is_decided_in_this_method": true, "net_moment_μB_per_formula_unit": 5.98, "formation_energy_with_spin_orbit_eV_per_atom": -0.724, "band_gap_with_spin_orbit_eV": 0.0, "states_at_fermi_level_with_spin_orbit_per_eV_per_atom": null, "dimensions_of_bonding": 3, "is_polar": false, "nearest_neighbours_Å": {"Y–Ga": 2.95, "Y–Bi": 3.2}, "neighbours": {"Y1": "1 Ga at 3.32 Å, 4 Bi at 3.33 Å and 6 Y (4 at 3.63 and 2 at 3.66 Å)", "Y2": "2 Ga at 2.95 Å, 2 Bi at 3.20 Å and 8 Y (2 at 3.43, 4 at 3.63 and 2 at 3.66 Å)", "Ga": "9 Y (6 at 2.95 and 3 at 3.32 Å) [tricapped trigonal prism]", "Bi": "9 Y (3 at 3.20 and 6 at 3.33 Å)"}, "lowest_mixture_of_other_formulas": [{"formula": "Y5GaBi2", "space_group": "Pnma", "share_of_atoms": 0.889, "formation_energy_eV_per_atom": -0.834, "structure_is_by_analogy": true}, {"formula": "Y", "share_of_atoms": 0.111}], "energy_above_that_mixture_meV_per_atom": 0}, "notes_on_the_results": {"notes": ["The formation energy is relative to hcp Y (ferromagnetic in r²SCAN+rVV10, unlike the real metal; the moments lower that metal by about 40 meV per Y atom), α-Ga and rhombohedral Bi.", "No value is given for the states at the Fermi level with spin–orbit coupling, since the states vary too steeply with energy there for an average to describe them."]}, "run_times": {"relaxation_and_ground_state": ["The learned potential PET-MAD, first guess at the structure, which DFT may not use (9 atoms): 12 s on 4 vCPUs (AMD EPYC).", "Our DFT code, r²SCAN+rVV10 single point, 4 runs (9 atoms): from 13 s (225 k-points, light settings) to 28 s (250 k-points, spin-polarised, light settings) on 4 vCPUs (AMD EPYC), summing to 81 s.", "Our DFT code, r²SCAN+rVV10 single point, 12 runs (spin-polarised): from 12 s (9 atoms, 324 k-points, light settings) to 71 s (18 atoms, 198 k-points) on 16 vCPUs (AMD EPYC), summing to 5.9 min.", "Our DFT code, r²SCAN+rVV10 relaxation, 3 runs (spin-polarised): from 17 s (9 atoms, 225 k-points, 6 steps) to 75 s (18 atoms, 72 k-points, 6 steps) on 16 vCPUs (AMD EPYC), summing to 2.2 min.", "Our DFT code, r²SCAN+rVV10 single point (9 atoms, 225 k-points, spin-polarised, light settings): 1.7 min on 4 vCPUs (AMD EPYC).", "Our DFT code, r²SCAN+rVV10 single point with band energies (9 atoms, 396 k-points, bands at 98 k-points, spin-polarised): 26 s on 16 vCPUs (AMD EPYC).", "Our DFT code, r²SCAN+rVV10 single point with density of states (9 atoms, 112 k-points, 896-point k-mesh for the density of states, spin-polarised): 11 s on 16 vCPUs (AMD EPYC).", "Our DFT code, r²SCAN+rVV10+SOC single point with density of states (9 atoms, 112 k-points, 896-point k-mesh for the density of states): 40 s on 16 vCPUs (AMD EPYC).", "Together these used 2.7 vCPU-hours."]}}